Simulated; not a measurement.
{"formula": "LaNiO2(O2)", "space_group": "P-1", "property": "electric field gradients and quadrupole couplings", "method": {"name": "r²SCAN+U (U = 2.4 eV on Ni)", "program": "our DFT code", "known_error": "In our tests on 74 crystals, none a known magnet or with a U, 83 quadrupole couplings lay typically 10% from the measured ones, but small ones can be far off, and in four salts with nearly degenerate d orbitals Fe's Mössbauer splittings were mostly 1.6 to 3 times too large."}, "notes": ["The gradients are for atoms at rest. Vzz is the tensor's principal value of largest size. A coupling is the size of eQVzz/h, for the isotope's tabulated quadrupole moment Q (Stone, IAEA, INDC(NDS)-0833, 2021). A site's number counts its element's sites in the structure's order.", "The gradient at Ni is less sure than the known error says. In our repeats of gradients over 0.3 × 10²¹ V/m² that passed our other checks, our DFT code's and VASP's sizes differed by over a quarter at 17 of 48 sites of Ni and 12 of 44 of Ir, against 4% of all others.", "The gradients are those of the magnetic state, whose order, uneven filling of the orbitals or slight distortion can give a site a gradient or an asymmetry that the structure's symmetry forbids. Where it makes a site's atoms differ, the largest is given. An NQR line leaves out the hyperfine field of that order, which would split it.", "The remaining notes are on the crystal's structure and ground state.", "In our tests on oxides, the gap in r²SCAN with a U missed measured ones by 0.5 eV on average, and was about as often too wide as too narrow.", "r²SCAN+U can choose the wrong magnetic order, or give one to a crystal that really has none."], "caution": "Some of these results are doubtful; see the notes after them.", "structure": {"cell": {"a": 3.977, "b": 4.021, "c": 5.732, "alpha": 72.42, "beta": 74.47, "gamma": 63.64}, "sites": [["La", "1a", 0, 0, 0], ["Ni", "1h", 0.5, 0.5, 0.5], ["O", "2i", 0.0032, 0.1676, 0.5211], ["O", "2i", 0.382, 0.3886, 0.8322]], "relaxed_in": "r²SCAN+U (U = 2.4 eV on Ni)", "starting_structure": "a calculated one from the Alexandria database"}, "values": {"sites": {"La": {"Vzz_1e21_V_per_m2": 9.59, "asymmetry": 0.42, "Vzz_axis": "at 74° to its shortest bond (to O)", "isotope": "139La", "quadrupole_coupling_size_MHz": 47.8, "highest_NQR_line_MHz": 10.0}, "Ni": {"Vzz_1e21_V_per_m2": -9.38, "asymmetry": 0.25, "isotope": "61Ni", "quadrupole_coupling_size_MHz": 36.7, "highest_NQR_line_MHz": 18.6}, "O1": {"Vzz_1e21_V_per_m2": 26.7, "asymmetry": 0.7, "isotope": "17O", "quadrupole_coupling_size_MHz": 16.5, "highest_NQR_line_MHz": 4.6}, "O2": {"Vzz_1e21_V_per_m2": -7.09, "asymmetry": 0.88, "isotope": "17O", "quadrupole_coupling_size_MHz": 4.39, "highest_NQR_line_MHz": 1.18}}}, "ground_state": {"method": "r²SCAN+U", "program": "our DFT code", "energy_above_hull_meV_per_atom": 169, "magnetic_order": "antiferromagnetic"}, "notes_on_the_results": {"notes": ["Where the asymmetry is near 1, Vzz's sign and axis say little.", "The remaining notes are on the crystal's structure and ground state.", "The electrons with a U may settle in several states, and this is the lowest that a search found in this cell."]}, "run_times": {"this_property": ["Our DFT code, r²SCAN+U single point with electric field gradients (12 atoms, 270 k-points, spin-polarised): 29 s on 16 vCPUs (AMD EPYC)."]}}